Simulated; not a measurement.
{"formula": "Gd2W4O15", "space_group": "P-1", "property": "band gap", "method": {"name": "HSE06, without phonons or spin–orbit coupling, but for the values that name the coupling", "program": "dft", "known_error": "In our tests on 35 oxides of early transition metals to which it gave over 4 eV, HSE06's gap was always wider than the measured one, mostly an edge of absorption, by 1.0 eV on average."}, "notes": ["HSE06's band edges were sought on its k-mesh, at points where the ground state's bands lie at or near their edges, and where its own levels pointed to a narrower gap. So a place that symmetry doesn't fix is usually taken from those bands, and is only rough.", "That is with the moments along c, and is only an estimate, since a magnet's band edges may be other states in the two methods.", "Coordinates of k are in the reciprocal axes of the conventional cell.", "The remaining notes are on the crystal's structure and ground state.", "r²SCAN can choose the wrong magnetic order, or give one to a crystal that really has none."], "caution": "The crystal's structure or ground state is in some doubt; see the notes after the results.", "values": {"band_gap_eV": 5.17, "gap_type": "indirect, but nearly direct", "valence_top_at": "near k = (−0.36, 0.21, 0.42)", "conduction_bottom_at": "zone-boundary point k = (0.5, 0, 0)", "least_direct_gap_eV": 5.19, "least_direct_gap_at": "near k = (0.5, 0.1, 0.37)", "band_gap_with_spin_orbit_eV": 5.11}, "structure": {"cell": {"a": 7.188, "b": 7.486, "c": 11.753, "alpha": 89.46, "beta": 83.36, "gamma": 83.78}, "sites": [["Gd", "2i", 0.1732, 0.0963, 0.2213], ["Gd", "2i", 0.2582, 0.5868, 0.78], ["W", "2i", 0.0666, 0.7662, 0.4811], ["W", "2i", 0.2206, 0.5816, 0.1274], ["W", "2i", 0.2715, 0.0813, 0.872], ["W", "2i", 0.4101, 0.3328, 0.4586], ["O", "2i", 0.0729, 0.4106, 0.181], ["O", "2i", 0.0882, 0.7338, 0.6296], ["O", "2i", 0.1164, 0.9684, 0.4054], ["O", "2i", 0.155, 0.9031, 0.8167], ["O", "2i", 0.1473, 0.7973, 0.1876], ["O", "2i", 0.1744, 0.2711, 0.5424], ["O", "2i", 0.1983, 0.1131, 0.0195], ["O", "2i", 0.1987, 0.578, 0.4135], ["O", "2i", 0.213, 0.6013, 0.9787], ["O", "2i", 0.2279, 0.2897, 0.8011], ["O", "2i", 0.3737, 0.2452, 0.324], ["O", "2i", 0.4202, 0.5021, 0.5998], ["O", "2i", 0.453, 0.5098, 0.1538], ["O", "2i", 0.4251, 0.827, 0.496], ["O", "2i", 0.4851, -0.0125, 0.1493]], "relaxed_in": "r²SCAN", "starting_structure": "a calculated one from the Materials Project"}, "ground_state": {"method": "r²SCAN", "program": "dft", "energy_above_hull_meV_per_atom": 29, "band_gap_eV": 4.05, "band_gap_with_spin_orbit_eV": 3.99, "magnetic_order": "antiferromagnetic", "kind_of_order_is_decided_in_this_method": false}, "notes_on_the_results": {"notes": ["At their nearest, the two edges' k-points lie 0.29 Å⁻¹ apart.", "The gap with spin–orbit coupling is HSE06's, less the 0.06 eV that the coupling takes from the gap in r²SCAN on this structure.", "The remaining notes are on the crystal's structure and ground state.", "The crystal's relaxation moved far from the starting structure.", "The magnetic order is undecided, since the lowest states are too close to rank with confidence."]}, "run_times": {"this_property": ["HSE06 single point with band energies (42 atoms, 12 k-points, bands at 9 k-points, spin-polarised): 2.5 min on 32 vCPUs (AMD EPYC)."]}}